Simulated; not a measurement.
{"film": "amorphous Ga–Zn oxide (Ga:Zn = 5:1)", "defect": "an oxygen vacancy", "method": "Plane-wave PAW DFT in VASP 6.6.1, with the potentials In_d, Ga_d_GW, Zn, O and H, at 450 eV, in a periodic amorphous cell of about 72 metal atoms, made self-consistent at the one k-point (¼, ¼, ¼). Each run begins with a rough one in PBEsol, which in a charged cell gives a BRMIX warning, as it starts from neutral atoms. Every run is a single point at a structure that r²SCAN relaxed in our DFT code, in a cell that a learned potential had quenched. A defect's structure is a minimum from a search about one site. It needn't be the lowest there, nor its charge the stable one. The cell has one defect for about 100 O, and a uniform background cancels any charge. Its O are matched to the perfect film's by the least movement, which also names any vacant site, and a distance from the defect is from the nearest of that site and its H. r²SCAN and LAK are meta-GGAs, and HSE06 is a screened hybrid. A quadrupole coupling, as NMR sees it, is C_Q = eQV_zz/h, where V_zz is the largest principal value in size of the electric field gradient at the nucleus, with the atoms at rest and no spin. η is that tensor's asymmetry, from 0 to 1, and near 1 the sign of C_Q means little. Q is 2.85783 for ²H, −25.58 for ¹⁷O, 772 for ¹¹⁵In, 107 for ⁷¹Ga and 122 for ⁶⁷Zn, in mb (Pyykkö, Mol. Phys. 116, 1328, 2018), the last good to 8%. The cores are frozen, so their polarisation is left out. The atoms described are any H, any hydroxyl's O, the nearest metal to any H on metal and, where electrons are trapped, the nearby metal or pair of metals whose spheres gain most s electrons in r²SCAN. Beside an H, those must also match the metals that hold the electrons in our DFT code. If that leaves no O or no metal, the most changed one is added, which is that within 4 Å whose 1s level the defect moves most, up or down. In, Ga and Zn count as bonded to O within 2.65, 2.35 and 2.5 Å, and to H within 2.45, 2.2 and 2.25, and H to O within 1.3.", "film's_making": "The film is modelled by 8 cubic, periodic and stoichiometric cells of 174 atoms, with no surface and no hydrogen of their own. A learned potential cooled each from a melt, at 10 K/ps from 1,900 to 700 K, at no pressure. r²SCAN relaxed the cells to zero pressure, though a cube keeps a shear stress of about 1 GPa, and aged them: it put a vacancy (neutral, and +2) or a proton at each O, or a hydride beside each metal atom, relaxed, undid that and relaxed again, and kept any form that was over 0.04 eV lower with no O–O or metal–metal bond. A wider search can still find lower ones. A sputtered or ALD film isn't made so, and its structure may differ.", "known_errors": "Against PySCF's r²SCAN with all electrons in 11 small molecules, the gradients at In, Ga and Zn were on average 10 to 12% too small with the usual potentials, and 2 to 4% with semicore ones, which free the next s and p shells. With either they were about 4% too small at O, and 3% too large at H. In four cells of amorphous InGaZnO₄, semicore potentials raised In's by 10%, Ga's by 9% and Zn's by 4%. No value here is corrected for that. In five defects' cells with the usual potentials, a cutoff of 600 eV or four k-points moved an element's in r²SCAN by under 1% on average. No larger cell was tried, and no second code has repeated a film.", "lab_check": "Against seven measured couplings of Zn, Ga and O in crystalline oxides and hydroxides, r²SCAN's median miss was 20%, which misses our bar of 15%, LAK's 20% and HSE06's 18%. r²SCAN's were 20 to 26% too small at three Ga, 43% at the one Zn, and up to 17% too large at three O. With semicore potentials, which we tried afterwards, its median miss was 18%. We found none at In or H, or in a film.", "series": "Quadrupole couplings: oxygen vacancies in amorphous Ga–Zn oxide (Ga:Zn = 5:1)", "cell": {"name": "cell 3, site 162", "atoms_with_no_defect": "Ga60 Zn12 O102", "side_Å": 12.83, "film's_density_g/cm³": 5.2}, "charge": "0", "metals_about_the_vacant_site_in_the_perfect_film": "Ga3", "atoms_within_4_Å_of_the_defect_or_described_below,_by_their_numbers_in_this_cell,_xyz_in_Å": "the vacant site: 0.00 0.00 0.00; Ga 57: -1.18 0.00 -1.15; Ga 16: 0.89 1.36 0.30; O 148: -1.77 -1.04 0.31; Ga 23: -0.22 -1.78 1.08; O 96: 0.90 -1.94 -0.53; O 126: -2.27 1.47 -0.59; O 165: 0.92 -1.01 2.42; Zn 66: 2.31 -0.90 -1.33; O 75: -0.28 2.48 1.44; O 77: -0.69 1.33 -2.61; Ga 2: -2.02 1.97 1.14; O 161: 1.22 2.74 -1.05; O 91: -1.66 -0.95 -2.70; O 113: -2.09 0.76 2.56; O 162: 2.45 2.18 1.11; Ga 0: 1.06 2.00 -2.69; O 102: 2.22 0.50 -2.74; O 104: 3.55 -0.40 0.11; Ga 52: -2.90 -0.89 1.92; O 122: -1.56 -2.04 2.64; O 159: -0.48 -3.69 0.79; Ga 50: 0.77 -3.56 -1.42; Ga 56: -2.16 2.65 -2.06", "nuclei": [{"nucleus": "¹⁷O of atom 122", "is": "the most changed O within 4 Å", "neighbours_(and_how_many_O_each_metal_has)": "Ga at 1.91 Å (5 O), Zn at 1.92 Å (5 O), Ga at 2.07 Å (5 O), Zn at 2.13 Å (5 O)", "from_the_defect_Å": 3.68, "in_the_perfect_film": "Ga at 1.88 Å (5 O), Zn at 1.91 Å (4 O), Ga at 2.01 Å (5 O)", "moved_from_there_Å": 0.55, "in_the_perfect_film_in_r²SCAN": {"C_Q_MHz": -3.24, "η": 0.92}, "C_Q_MHz": {"r²SCAN": 2.72, "LAK": 2.58, "HSE06": 2.79}, "η": {"r²SCAN": 0.34, "LAK": 0.35, "HSE06": 0.35}}, {"nucleus": "⁷¹Ga of atom 16", "is": "a metal with a share of the trapped electrons", "neighbours": "O at 1.94, 1.96 and 1.98 Å; nearest metal Ga at 2.87 Å", "from_the_defect_Å": 1.65, "in_the_perfect_film": "O at 1.87, 1.89, 1.95, 1.96 and 2.05 Å; nearest metal Ga at 2.98 Å", "moved_from_there_Å": 0.77, "s_electrons_gained_in_r²SCAN": 0.24, "in_the_perfect_film_in_r²SCAN": {"C_Q_MHz": 22.5, "η": 0.82}, "C_Q_MHz": {"r²SCAN": -29.6, "LAK": -31.1, "HSE06": -30.8}, "η": {"r²SCAN": 0.26, "LAK": 0.25, "HSE06": 0.25}}], "other_atoms_within_4_Å": {"columns": "the atom (and its neighbours), its distance from the defect in Å, C_Q in MHz in the perfect film in r²SCAN, the same here in r²SCAN, LAK and HSE06, and η here in r²SCAN", "rows": ["Ga 57 (4 O, was 5 O) 1.65 18.5 22.9 22.3 23.4 0.48", "O 148 (Ga3) 2.08 -4.73 5.07 4.82 5.24 0.66", "Ga 23 (5 O) 2.10 24.6 9.6 9.8 9.9 0.49", "O 96 (Ga2Zn) 2.20 4.51 4.60 4.25 4.84 0.57", "O 126 (Ga3) 2.76 4.01 4.02 3.70 4.22 0.67", "O 165 (Ga2Zn) 2.78 4.74 -6.35 -6.03 -6.58 0.41", "Zn 66 (4 O) 2.81 -16.7 17.3 17.4 17.3 0.72", "O 75 (Ga3, was Ga3Zn) 2.89 4.25 4.44 4.11 4.62 0.52", "O 77 (Ga4) 3.01 2.69 -1.91 -1.86 -1.99 0.59", "Ga 2 (4 O) 3.04 14.6 17.4 17.4 18.0 0.22", "O 161 (Ga3) 3.18 4.63 3.70 3.39 3.86 0.58", "O 91 (Ga2Zn) 3.31 4.37 4.63 4.26 4.87 0.41", "O 113 (Ga3Zn) 3.39 3.36 2.89 2.71 2.96 0.17", "O 162 (Ga3) 3.46 3.71 4.24 4.03 4.39 0.82", "Ga 0 (4 O) 3.52 -11.0 -11.9 -12.0 -12.5 0.61", "O 102 (Ga2Zn) 3.56 5.69 5.74 5.32 5.95 0.04", "O 104 (Ga2Zn) 3.58 5.03 5.38 5.11 5.54 0.90", "Ga 52 (5 O) 3.59 15.8 22.0 22.0 22.6 0.41", "O 159 (Ga3) 3.80 -5.04 5.24 5.03 5.36 0.85", "Ga 50 (4 O) 3.91 19.1 14.5 14.7 15.0 0.55", "Ga 56 (5 O) 3.99 -15.7 -16.3 -16.6 -17.1 0.59"]}, "run_times": ["r²SCAN ground state, with core levels and field gradients, in VASP, 2 runs (173 to 174 atoms): 604 to 633 s each on 16 vCPUs (Intel Xeon).", "LAK ground state, with core levels and field gradients, in VASP (173 atoms): 794 s on 16 vCPUs (AMD EPYC).", "HSE06 ground state, with core levels and field gradients, in VASP (173 atoms): 3,189 s on 16 vCPUs (AMD EPYC)."]}